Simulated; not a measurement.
{"material": "amorphous SiO₂/largely crystalline HfO₂ with an oxide layer of 75% Ga and 25% Sc", "family": "dipole layers between amorphous silica and largely crystalline hafnia", "design": {"dopant": "Sc", "codopant": "Ga", "share": 75}, "added_cations_1e14_per_cm2": {"Ga": 5.44, "Sc": 1.81}, "method": "Learned potentials made this structure. NEP89 quenched the two films, and PET-MAD relaxed them, and then, with every mass set to 25 u, melted the middle of the stack at 5000 K, held it at 3200 K for 4.5 ps, cooled it to 1400 K in 9 ps and then to 100 K, and relaxed it. r²SCAN at 500 eV (PAW, Γ point, dipole correction) then relaxed it for up to 12 steps, towards 0.12 eV/Å. Atoms tagged 0 stayed where the potentials put them, and those tagged 2 moved as one body. The undoped stacks' and crystalline oxides' values were calculated beforehand in the DFT code, with the same PAW files. A threshold shift is the vacuum step of a blank, which is the same stack with a layer of HfO₂, less this stack's.", "check_against_measurements": "This method missed its check: for six elements, differences between mean shifts were 0.32 V off, where 0.25 was allowed and predicting no change gives 0.44. That supports a large change's direction, and not its size. The other quantities are unchecked. No measured shift was compared for Ga. Measured with Sc alone, in other stacks: −0.05 V for a whole film of its oxide, with fixed charge taken out (Adachi et al., ECS Transactions 11(4), 157, 2007).", "limits": "There is no silicon channel, gate metal or fixed charge, and the layer was put at the interface by hand. The potentials have no explicit long-range electrostatics. PET-MAD's energies favour large dipoles more than r²SCAN's do, so it probably exaggerates differences between layers. The slab's free faces can set its gap. The melt's height is fixed by an assumed volume for each oxide, which the added thickness mostly repeats.", "note": "This is one small glass. Its step scatters from glass to glass by 0.6 to 1.2 V, depending on the layer, so only the mean of many is a prediction. A state's shares are as the DFT code divides it among the atoms, and another division would give other shares.", "zero_of_the_shifts": "The blank only adds HfO₂ to HfO₂, which should shift nothing, yet its vacuum step lies 0.26 ± 0.05 V from that of the stack with no layer, for an unknown cause. So the zero of these shifts is unsure by about that much, and those from the blank were mostly more negative than the measured ones.", "threshold_shift_of_all_cells_V": {"mean": 0.043, "standard_error": 0.068, "cells": 127, "mean_from_the_stack_with_no_layer": 0.308}, "r2SCAN": {"vacuum_step_hafnia_less_silica_eV": -1.665, "slab_gap_eV": 3.887, "highest_filled_state_shares": {"O": 0.95, "Si": 0.01, "Hf": 0.02, "Sc": 0.0, "Ga": 0.02}, "lowest_empty_state_shares": {"O": 0.52, "Si": 0.0, "Hf": 0.28, "Sc": 0.01, "Ga": 0.19}, "threshold_shift_V": 0.494, "largest_force_left_eV_per_angstrom": 0.068, "dopants": {"Ga": {"effective_coordination_number": 4.15, "oxygen_bond_angstrom": 1.876, "share_of_its_oxygens_on_Si": 0.26, "share_of_its_oxygens_on_Hf": 0.74}, "Sc": {"effective_coordination_number": 4.61, "oxygen_bond_angstrom": 2.093, "share_of_its_oxygens_on_Si": 0.33, "share_of_its_oxygens_on_Hf": 0.56}}, "Si_O_Si_bridges": 44, "oxygens_on_one_Si": 8, "O_O_bonds": 0}, "structure_from_the_learned_potentials": {"cell_angstrom": [10.5, 10.5, 28.0], "elements": "O O O O O Si Si O O O O O O O Si O O Si O O O Si Si Si Si O O Si O O O Si O Si O O O O O O O Si O O O Si O Si O O Si Si O O Si O Si O O Si Si O O O Si O Si O O Si O Si Hf Hf Hf Hf Hf O O O O Hf O O Hf O Hf Hf Hf O O O O Hf O Hf O O O O O O O O O O O O O O O Hf Hf O Hf O Hf O O O Hf O Hf O O O O Hf O Hf O Hf Hf Hf O O O O O O O O O Hf O Sc Ga Ga O O O O Sc O Ga O Ga Ga O Ga O O O O", "tags": "11101111001111100001111010001011000001101101100001000001001011000110000121212121212221212211122211122221221121121221221211112211111121221221221111111111111111111111", "positions_angstrom": [[1.011, 10.426, 11.97], [2.347, 7.554, 10.153], [1.346, 2.18, 10.516], [6.349, 4.383, 5.493], [6.983, 8.846, 9.158], [3.389, 7.469, 11.38], [9.802, 4.916, 13.686], [4.892, 7.469, 10.802], [3.03, 7.819, 5.845], [0.044, 4.913, 8.224], [10.367, 0.356, 9.573], [3.456, 0.918, 12.201], [7.879, 9.615, 11.68], [5.703, 5.057, 11.18], [2.598, 10.196, 11.713], [4.617, 9.996, 6.014], [5.6, 1.878, 5.499], [1.66, 4.864, 8.28], [2.139, 3.711, 7.248], [2.28, 4.527, 9.714], [7.519, 7.114, 11.046], [6.27, 3.466, 11.347], [2.464, 8.828, 9.122], [7.954, 4.515, 5.758], [6.138, 6.485, 10.476], [3.749, 8.804, 8.194], [10.024, 2.492, 7.179], [2.183, 3.877, 5.627], [6.216, 2.731, 9.911], [4.959, 3.397, 7.573], [4.276, 5.341, 17.083], [9.27, 3.283, 11.313], [3.728, 3.622, 5.197], [8.817, 10.15, 5.894], [9.662, 0.844, 5.162], [1.021, 2.878, 5.031], [1.15, 9.013, 8.192], [6.047, 8.048, 13.857], [6.32, 6.342, 8.883], [2.187, 6.271, 7.685], [10.156, 4.352, 12.149], [2.626, 3.14, 10.515], [5.723, 0.973, 7.972], [9.454, 8.495, 9.7], [2.748, 10.076, 10.104], [6.803, 7.678, 8.044], [1.872, 5.429, 5.218], [10.202, 9.527, 8.676], [5.679, 7.827, 6.875], [2.894, 3.626, 12.022], [5.149, 3.364, 5.945], [10.038, 2.383, 5.551], [9.385, 9.998, 7.395], [8.171, 4.303, 7.373], [5.798, 0.552, 6.39], [3.758, 2.34, 9.629], [9.48, 3.697, 8.121], [8.848, 3.365, 5.011], [9.633, 1.752, 11.728], [4.233, 8.568, 6.68], [7.999, 8.602, 10.462], [9.227, 3.332, 9.677], [7.244, 10.468, 6.01], [8.555, 5.945, 5.241], [9.135, 7.288, 5.96], [0.231, 6.181, 14.16], [5.135, 2.311, 8.766], [8.223, 7.359, 7.319], [0.26, 7.228, 6.138], [1.817, 6.752, 6.173], [8.934, 8.699, 5.159], [0.325, 1.012, 10.956], [0.97, 1.342, 22.552], [7.837, 6.358, 17.676], [3.564, 3.092, 21.468], [2.7, 9.761, 16.481], [8.812, 6.592, 21.444], [9.696, 7.604, 16.971], [2.448, 4.841, 21.172], [9.086, 6.574, 19.328], [7.693, 4.843, 21.16], [7.762, 10.361, 17.586], [4.935, 3.096, 22.941], [7.377, 10.086, 22.978], [6.229, 1.34, 22.564], [1.658, 8.645, 17.953], [3.565, 6.594, 21.465], [10.453, 8.144, 18.818], [8.81, 10.092, 21.443], [2.121, 3.09, 22.989], [4.201, 8.381, 17.233], [6.353, 6.601, 19.108], [3.104, 1.187, 17.416], [6.23, 4.842, 22.561], [10.179, 3.092, 22.919], [0.974, 4.84, 22.554], [6.118, 1.191, 17.221], [6.966, 6.173, 15.852], [0.936, 2.669, 18.801], [4.974, 1.348, 20.982], [4.975, 8.342, 20.981], [7.378, 6.592, 22.975], [2.12, 6.592, 22.981], [4.01, 3.094, 19.146], [7.694, 8.341, 21.157], [10.222, 1.345, 20.963], [9.309, 4.806, 17.284], [1.01, 9.63, 15.453], [10.222, 8.346, 20.965], [1.856, 4.616, 17.554], [7.33, 3.188, 15.481], [6.231, 8.34, 22.559], [0.058, 4.629, 18.839], [7.378, 3.093, 22.977], [0.973, 8.343, 22.552], [3.779, 10.318, 14.896], [3.563, 10.095, 21.464], [4.934, 10.095, 22.936], [2.466, 7.414, 15.605], [2.119, 10.093, 22.985], [5.706, 4.475, 15.831], [1.075, 6.453, 18.947], [4.812, 1.104, 18.797], [9.36, 10.152, 19.036], [10.18, 6.593, 22.919], [4.934, 6.594, 22.941], [9.039, 3.188, 19.441], [5.392, 8.426, 18.861], [3.161, 8.782, 12.373], [0.07, 7.898, 15.181], [6.196, 0.815, 13.791], [5.117, 5.011, 18.906], [8.811, 3.093, 21.445], [2.655, 6.661, 17.576], [2.446, 1.344, 21.169], [10.222, 4.84, 20.966], [4.64, 2.814, 15.297], [2.449, 8.346, 21.171], [4.972, 4.847, 20.982], [3.846, 9.997, 19.366], [10.178, 10.098, 22.918], [7.693, 1.342, 21.166], [4.788, 5.487, 14.285], [4.358, 1.435, 13.862], [8.259, 5.433, 13.569], [7.386, 9.62, 13.615], [9.043, 3.267, 16.219], [2.497, 2.899, 17.869], [8.806, 8.247, 14.286], [7.784, 10.443, 15.57], [3.288, 6.363, 12.534], [9.112, 1.639, 17.23], [4.063, 7.437, 14.269], [5.31, 3.091, 12.589], [6.716, 1.486, 15.465], [6.62, 4.47, 17.758], [4.174, 4.685, 12.715], [9.915, 1.596, 18.96], [6.366, 10.24, 19.15], [7.482, 6.889, 14.23], [7.209, 8.409, 17.638], [3.808, 6.638, 19.308], [7.764, 3.468, 11.825], [9.996, 3.67, 14.727]]}, "structure_after_r2SCAN": {"cell_angstrom": [10.5, 10.5, 28.0], "elements": "O O O O O Si Si O O O O O O O Si O O Si O O O Si Si Si Si O O Si O O O Si O Si O O O O O O O Si O O O Si O Si O O Si Si O O Si O Si O O Si Si O O O Si O Si O O Si O Si Hf Hf Hf Hf Hf O O O O Hf O O Hf O Hf Hf Hf O O O O Hf O Hf O O O O O O O O O O O O O O O Hf Hf O Hf O Hf O O O Hf O Hf O O O O Hf O Hf O Hf Hf Hf O O O O O O O O O Hf O Sc Ga Ga O O O O Sc O Ga O Ga Ga O Ga O O O O", "tags": "11101111001111100001111010001011000001101101100001000001001011000110000121212121212221212211122211122221221121121221221211112211111121221221221111111111111111111111", "positions_angstrom": [[1.05, 10.424, 12.004], [2.383, 7.525, 10.147], [1.4, 2.142, 10.527], [6.349, 4.383, 5.493], [7.001, 8.847, 9.149], [3.424, 7.45, 11.375], [10.142, 4.877, 13.536], [4.938, 7.485, 10.809], [3.03, 7.819, 5.845], [0.044, 4.913, 8.224], [10.364, 0.323, 9.613], [3.522, 0.885, 12.234], [8.042, 9.641, 11.569], [5.761, 5.048, 11.139], [2.635, 10.187, 11.73], [4.617, 9.996, 6.014], [5.6, 1.878, 5.499], [1.66, 4.864, 8.28], [2.139, 3.711, 7.248], [2.29, 4.506, 9.703], [7.56, 7.111, 11.025], [6.364, 3.472, 11.278], [2.464, 8.815, 9.125], [7.954, 4.515, 5.758], [6.169, 6.492, 10.464], [3.749, 8.804, 8.194], [10.024, 2.492, 7.179], [2.183, 3.877, 5.627], [6.299, 2.741, 9.847], [4.959, 3.397, 7.573], [4.681, 5.254, 16.897], [9.345, 3.273, 11.271], [3.728, 3.622, 5.197], [8.817, 10.15, 5.894], [9.662, 0.844, 5.162], [1.021, 2.878, 5.031], [1.15, 9.013, 8.192], [6.383, 8.021, 13.753], [6.325, 6.341, 8.872], [2.187, 6.271, 7.685], [10.348, 4.323, 11.975], [2.662, 3.131, 10.514], [5.723, 0.973, 7.972], [9.494, 8.419, 9.636], [2.741, 10.057, 10.118], [6.803, 7.678, 8.044], [1.872, 5.429, 5.218], [10.202, 9.527, 8.676], [5.679, 7.827, 6.875], [2.972, 3.632, 12.004], [5.149, 3.364, 5.945], [10.038, 2.383, 5.551], [9.385, 9.998, 7.395], [8.171, 4.303, 7.373], [5.798, 0.552, 6.39], [3.812, 2.334, 9.65], [9.48, 3.697, 8.121], [8.848, 3.365, 5.011], [9.664, 1.748, 11.74], [4.233, 8.568, 6.68], [8.061, 8.575, 10.405], [9.256, 3.261, 9.647], [7.244, 10.468, 6.01], [8.555, 5.945, 5.241], [9.135, 7.288, 5.96], [0.597, 6.135, 13.96], [5.164, 2.314, 8.759], [8.223, 7.359, 7.319], [0.26, 7.228, 6.138], [1.817, 6.752, 6.173], [8.934, 8.699, 5.159], [0.359, 0.995, 10.976], [1.43, 1.241, 22.345], [8.252, 6.266, 17.473], [4.024, 2.991, 21.26], [3.08, 9.665, 16.353], [9.272, 6.491, 21.237], [10.102, 7.526, 16.766], [2.908, 4.74, 20.965], [9.515, 6.465, 19.123], [8.153, 4.742, 20.952], [8.171, 10.288, 17.402], [5.395, 2.995, 22.734], [7.837, 9.985, 22.77], [6.689, 1.239, 22.356], [2.08, 8.561, 17.821], [4.025, 6.493, 21.257], [10.865, 8.04, 18.616], [9.27, 9.991, 21.236], [2.581, 2.989, 22.781], [4.624, 8.258, 17.023], [6.78, 6.508, 18.898], [3.516, 1.09, 17.231], [6.69, 4.741, 22.354], [10.639, 2.991, 22.712], [1.434, 4.738, 22.347], [6.537, 1.144, 17.062], [7.302, 6.148, 15.692], [1.368, 2.571, 18.585], [5.434, 1.247, 20.775], [5.435, 8.241, 20.773], [7.838, 6.491, 22.768], [2.58, 6.491, 22.774], [4.433, 3.005, 18.948], [8.154, 8.24, 20.949], [10.681, 1.244, 20.755], [9.727, 4.72, 17.07], [1.39, 9.579, 15.326], [10.682, 8.245, 20.757], [2.276, 4.518, 17.356], [7.717, 3.135, 15.276], [6.691, 8.238, 22.352], [0.482, 4.53, 18.619], [7.838, 2.992, 22.77], [1.433, 8.242, 22.345], [4.193, 10.137, 14.761], [4.023, 9.994, 21.256], [5.394, 9.994, 22.728], [2.808, 7.359, 15.467], [2.579, 9.992, 22.778], [6.089, 4.424, 15.621], [1.49, 6.352, 18.744], [5.233, 1.013, 18.61], [9.791, 10.068, 18.834], [10.64, 6.492, 22.711], [5.394, 6.493, 22.733], [9.48, 3.085, 19.23], [5.822, 8.328, 18.646], [3.184, 8.758, 12.359], [0.441, 7.857, 14.974], [6.501, 0.797, 13.635], [5.545, 4.918, 18.699], [9.271, 2.992, 21.237], [3.067, 6.558, 17.395], [2.906, 1.243, 20.962], [10.682, 4.739, 20.759], [4.998, 2.73, 15.19], [2.909, 8.245, 20.964], [5.432, 4.746, 20.774], [4.28, 9.89, 19.149], [10.638, 9.997, 22.71], [8.153, 1.24, 20.959], [5.108, 5.465, 14.131], [4.645, 1.34, 13.778], [8.601, 5.391, 13.504], [7.69, 9.597, 13.512], [9.439, 3.173, 16.012], [2.937, 2.813, 17.666], [9.163, 8.226, 14.109], [8.135, 10.409, 15.398], [3.419, 6.344, 12.532], [9.538, 1.55, 17.022], [4.408, 7.451, 14.169], [5.404, 3.024, 12.49], [7.065, 1.451, 15.299], [7.03, 4.375, 17.543], [4.289, 4.659, 12.665], [10.359, 1.499, 18.742], [6.787, 10.151, 18.955], [7.832, 6.877, 14.078], [7.643, 8.335, 17.454], [4.24, 6.546, 19.114], [7.85, 3.544, 11.781], [10.39, 3.611, 14.531]]}, "run_times": ["melt and quench of 2 cells with the learned potential PET-MAD, 64 runs (164 atoms): 2,055 to 5,384 s each on 4 vCPUs (AMD EPYC, Intel Xeon).", "r²SCAN relaxation, 128 runs (164 atoms): 103 to 858 s each on 16 vCPUs (AMD EPYC, Intel Xeon).", "HSE06 single point, 4 runs (164 atoms): 388 to 704 s each on 16 vCPUs (AMD EPYC, Intel Xeon)."]}